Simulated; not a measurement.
{"formula": "MoO2IBr", "space_group": "Cc", "property": "effective masses", "method": {"name": "r²SCAN+rVV10 without spin–orbit coupling or phonons, as the bare bands' conductivity masses, averaged over each edge's carriers at 300 K", "program": "The DFT code and BoltzTraP2 26.3.1", "known_error": "In our tests against HSE06 with spin–orbit coupling, r²SCAN's mean masses were 8% off for the electrons of 12 semiconductors and 13% off for the holes of nine, which were mostly too light."}, "notes": ["The layers lie in the bc plane.", "A carrier's mass is the harmonic mean over directions.", "The distance to the next band is the least at one k-point, among the states within 0.1 eV of the edge.", "Spin–orbit coupling on its heavy atoms can change the masses markedly.", "Coordinates of k are in the reciprocal axes of the conventional cell.", "The remaining notes are on the crystal's structure and ground state.", "With spin–orbit coupling a gap in r²SCAN+rVV10 is usually too narrow, so it needn't be nearer the real one than the gap without."], "caution": "Some of these results are doubtful; see the notes after them.", "values": {"electron_mass_mₑ": 0.72, "electron_masses_by_direction_mₑ": {"along c": 0.29, "normal to the bc plane": 1.8, "along b": 6.4}, "electron_mass_within_layers_mₑ": 0.56, "electron_density_of_states_mass_mₑ": 2.9, "effective_density_of_conduction_states_at_300_K_per_cm3": 1.3e+20, "conduction_bottom_at": "near k = (0.09, 0, −0.22)", "distance_to_the_next_conduction_band_eV": 0.05, "hole_mass_mₑ": 1.0, "hole_masses_by_direction_mₑ": {"along c": 0.56, "normal to the bc plane": 0.94, "along b": 17}, "hole_mass_within_layers_mₑ": 1.1, "hole_density_of_states_mass_mₑ": 3.3, "effective_density_of_valence_states_at_300_K_per_cm3": 1.5e+20, "valence_top_at": "near k = (0, 0.23, 0)", "distance_to_the_next_valence_band_eV": 0.2}, "structure": {"cell": {"a": 16.358, "b": 4.004, "c": 7.36, "beta": 102.98}, "sites": [["Mo", "4a", 0, 0.0895, 0], ["O", "4a", 0.0011, 0.4846, 0.5005], ["O", "4a", 0.0008, 0.0001, 0.2503], ["I", "4a", 0.1681, -0.0049, 0.5838], ["Br", "4a", 0.3461, 0.4982, 0.923]], "relaxed_in": "r²SCAN+rVV10", "starting_structure": "a calculated one from the Open Quantum Materials Database"}, "ground_state": {"method": "r²SCAN+rVV10", "program": "dft", "energy_above_hull_meV_per_atom": 23, "magnetic_order": "none"}, "notes_on_the_results": {"notes": ["HSE06 puts the valence top at Γ, so the holes' masses may differ from these.", "The remaining notes are on the crystal's structure and ground state.", "At its size, the gap in r²SCAN+rVV10 is typically 20 to 40% too narrow, by our tests, and can be under half the real one."]}, "run_times": {"this_property": ["r²SCAN+rVV10 single point with band energies, 5 runs (10 atoms, 120 k-points): from 12 s (bands at 69 k-points) to 47 s (bands at 320 k-points) on 16 vCPUs (Intel Xeon), summing to 2.4 min.", "r²SCAN+rVV10 single point with band energies, 2 runs (10 atoms, 120 k-points): 23 s (bands at 2 k-points) and 31 s (bands at 10 k-points) on 4 vCPUs (Intel Xeon).", "BoltzTraP2, band interpolation and Boltzmann transport (10 atoms, 5 bands, 588 irreducible k-points): 23 s on 4 vCPUs (AMD EPYC).", "Together these used 43 vCPU-minutes."]}}